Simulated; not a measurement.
{"formula": "Y2ScInS6", "space_group": "R3", "property": "point defect", "of": {"defect": "S vacancy", "site": ["S", "9b", 0.0427, 0.684, 0.2684]}, "method": {"name": "DD-RSH-CAM supercell at one k-point, with the atoms held where r²SCAN left them after a search in PBEsol, and corrected for its size", "program": "VASP 6.6.1, with our DFT code for the band gap and the permittivities, and pydefect 0.10.1 for the correction", "known_error": "Seven anion vacancies' levels were 0.2 eV from measured ones on average."}, "notes": ["VASP then ran DD-RSH-CAM on four of the defect's structures and on the perfect cell, with the atoms held. Those are the states that were stable in r²SCAN or might become so, and the hybrid hasn't tested any other charge. The valence-band top is the perfect cell's highest level, moved by r²SCAN's step from its k-point to the true top, and the gap of 3.1 eV is DD-RSH-CAM's by our DFT code. DD-RSH-CAM's share of exact exchange falls from 100% at short range to 15% at long range, which is the inverse of the crystal's electronic permittivity, and is half way between at 0.4 Å.", "Only the nearest neighbours are listed, so longer bonds may be left out.", "The remaining notes are on the crystal's structure and ground state.", "The gap in r²SCAN is typically 20 to 30% too narrow, by our tests."], "caution": "Some of these results are doubtful; see the notes after them.", "values": {"host_band_gap_eV": 3.08, "stable_charges": [2, 0], "further_charges_may_be_stable": true, "transition_levels": [{"charges": "+2/0", "above_valence_band_eV": 1.91, "below_conduction_band_eV": 1.17}]}, "structure": {"cell": {"a": 6.731, "c": 17.961}, "sites": [["Y", "3a", 0, 0, 0], ["Y", "3a", 0, 0, 0.4954], ["Sc", "3a", 0, 0, 0.6978], ["In", "3a", 0, 0, 0.2024], ["S", "9b", 0.0415, 0.348, 0.7683], ["S", "9b", 0.0427, 0.684, 0.2684]], "relaxed_in": "r²SCAN", "starting_structure": "a calculated one from the Alexandria database"}, "ground_state": {"method": "r²SCAN", "program": "our DFT code", "energy_above_hull_meV_per_atom": 52, "magnetic_order": "none"}, "notes_on_the_results": {"notes": ["Charges from +2 to 0 were calculated, in a supercell of 50 atoms whose images lie 9.8 Å apart. There, at one mean-value k-point, away from Γ, VASP relaxed eight defect structures with PBEsol, and then, with r²SCAN, the best at each charge that the defect held. A relaxation stops, often at its first step in the second functional, once it is predicted to gain under 4 meV more in the first or 8 meV in the second, and that gain is counted. One that runs out of steps may have up to 50 meV left. The size correction (after Kumagai and Oba) uses a static permittivity of 18 to 20 by axis. Of two sites it is on the one that is lowest at a charge of +2, by 0.02 eV in PBEsol. Its other charges were started only there, and on another site its levels may differ.", "As the Fermi level rises through the gap, the defect's charge goes from +2 to 0. (+2/0) lies 1.91 eV above the valence-band top and 1.17 eV below the conduction-band bottom. It takes more than one electron at once (negative U), and there the charge +1 lies 0.34 eV higher. No negative state was found to be stable in the gap.", "Counting from the valence-band top, the study from r²SCAN's energies, in HSE06's gap of 2.6 eV, has (+2/0) at 1.58 eV. That puts (+2/0) 1.06 eV below HSE06's conduction-band bottom.", "At a charge of +2, its nearest In (at first 2.57 Å away) moves about 0.45 Å outwards, its nearest Sc (at first 2.65 Å away) moves about 0.25 Å outwards, and its 2 nearest Y (at first 2.71 to 2.78 Å away) move about 0.3 Å outwards. At a charge of 0, one In atom nearby moves 1.1 Å towards the site, and then has 4 S at 2.72 to 3.12 Å.", "No run was made at a negative charge, since the search stops where PBEsol shows no level of the defect's own for more electrons, so such a state isn't ruled out."]}, "run_times": {"this_property": ["Our DFT code, r²SCAN DFPT permittivity and Born charges with their ground state (10 atoms, 4×4×4 k-mesh, further k-points of its own for the field's response): 7 s on 16 vCPUs (AMD EPYC).", "Our DFT code, RPA@r²SCAN dielectric matrix at one q-point with its ground state (10 atoms, 4 k-points, 980 empty bands, 150 eV screening cutoff): 20 s on 16 vCPUs (Intel Xeon).", "Our DFT code, DD-RSH-CAM single point (10 atoms, 50 k-points): 65 s on 16 vCPUs (Intel Xeon).", "Our DFT code, DD-RSH-CAM's screened stand-in single point with band energies (10 atoms, 50 k-points, bands at 2 k-points): 53 s on 16 vCPUs (AMD EPYC).", "Our DFT code, r²SCAN single point (10 atoms, 50 k-points): 8 s on 4 vCPUs (Intel Xeon).", "Our DFT code, HSE06 single point with band energies (10 atoms, 50 k-points, bands at 2 k-points): 43 s on 16 vCPUs (AMD EPYC).", "Our DFT code, r²SCAN single point with band energies (10 atoms, 98 k-points, bands at 4 k-points): 13 s on 4 vCPUs (Intel Xeon).", "Our DFT code, r²SCAN DFPT Γ-point phonons, permittivity and Born charges with their ground state (10 atoms, 4×4×4 k-mesh, further k-points of its own for the field's response): 39 s on 16 vCPUs (Intel Xeon).", "pydefect, finite-size charge corrections, 17 runs: 2 to 3 s each on 4 vCPUs, summing to 37 s.", "Its runs, timed or not, include those on the perfect crystal, and the semilocal search for the defect's structures."]}}